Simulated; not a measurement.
{"material": "amorphous Si₇₃Y₂₇ oxide", "family": "silicate, aluminate and oxynitride glasses", "design": {"Al": 0, "Mg": 0, "Sr": 0, "La": 0, "Y": 27, "Sc": 0, "Ta": 0, "Ti": 0, "nitrogen": 0}, "nominal_atomic_percent": {"Si": 25.48, "Y": 9.42, "O": 65.1}, "method": "A learned potential (a NEP fitted to r²SCAN) cooled 16 melts of about 401 atoms from 3984 K at 7 K/ps in LAMMPS. Anions were kept from pairing in the melts, and any percentage of N in the name is of the anions. The densities and neighbours are the potential's, at 300 K, over the 16 that stayed amorphous. The mean coordination counts the anions around a cation, which lie within 2.1 Å of Si and 3 Å of Y. The neighbours are counted in the same way. The rest are means over small cells, which the potential quenched faster. r²SCAN in the DFT code relaxed the atoms without spin, in a cell whose volume the potential had set, and HSE06 was run on the result. A gap lies between a cell's highest filled and lowest empty levels at Γ, so tail and defect states count. The formation energy is from the elements' crystals and O₂ and N₂ molecules, with no correction. The quench is many orders of magnitude faster than any real melt's, and the glass has no hydrogen or pores, so a deposited film may be denser or lighter. This composition may crystallise or unmix when it is really melted.", "check_against_measurements": {"summary": "This method's density was compared with 56 measurements on bulk silicate, aluminate and oxynitride glasses, of which 23 were new after the potential's last refit. It was 4% low on average and 11% low at worst, in the only glass with Ta, and a change between two glasses was off by 3.7% (root mean square). Only one glass had Ti, and every one with nitrogen also had Mg, Sr, Sc, Y or La. The number density is the same quantity over the known mean mass, so it has the same errors. No deposited film was compared, and nor was any gap, formation energy or coordination number.", "properties": {"density": {"bar": "met", "least_change_taken_as_resolved": "8%"}, "number density": {"bar": "met", "least_change_taken_as_resolved": "8%"}}}, "density_g_per_cm3": {"mean": 2.981, "standard_error": 0.01}, "atoms_per_nm3": {"mean": 69.147, "standard_error": 0.217}, "mean_coordination": {"mean": 4.61, "standard_error": 0.01}, "formation_energy_ev_per_atom": {"mean": -3.13, "standard_error": 0.008}, "r2scan_gap_ev": {"mean": 4.637, "standard_error": 0.063}, "hse06_gap_ev": {"mean": 5.723, "standard_error": 0.061}, "each_glass_density_g_per_cm3": [2.981, 3.002, 2.953, 2.986, 2.993, 3.008, 2.939, 2.932, 2.919, 3.028, 3.001, 2.937, 3.028, 2.948, 3.043, 3.002], "neighbours": {"Si": {"O": {"number": 4.002, "distance_angstrom": 1.631}}, "Y": {"O": {"number": 6.246, "distance_angstrom": 2.358}}}, "small_cells": {"asked": 6, "relaxed": 6, "with_hse06": 6, "whose_relaxation_ended_early": 0, "with_crystalline_order": 0}, "run_times": ["a learned potential's quench at 7 K/ps in LAMMPS, 4 melts to a run, 4 runs (401 atoms): 3,429 to 5,124 s each on 4 vCPUs (AMD EPYC).", "a learned potential's quench of 6 small cells in LAMMPS (80 atoms): 300 s on 4 vCPUs (AMD EPYC).", "r²SCAN relaxation, 6 runs (78 to 83 atoms): 43 to 72 s each on 16 vCPUs (AMD EPYC, Intel Xeon).", "r²SCAN single point, 6 runs (78 to 83 atoms): 6 to 10 s each on 16 vCPUs (AMD EPYC, Intel Xeon).", "HSE06 single point, 6 runs (78 to 83 atoms): 12 to 21 s each on 16 vCPUs (AMD EPYC)."]}